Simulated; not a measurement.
{"formula": "Mg6Rh5In", "space_group": "Immm", "property": "electric field gradients and quadrupole couplings", "method": {"name": "r²SCAN", "program": "dft", "known_error": "In our tests on 74 crystals, 83 quadrupole couplings of various elements lay typically 10% from the measured ones, and within 25% four times in five, though small ones can be far off."}, "notes": ["The gradients are for atoms at rest. Vzz is the tensor's principal value of largest size. A coupling is the size of eQVzz/h, for the isotope's tabulated quadrupole moment Q (Stone, IAEA, INDC(NDS)-0833, 2021). A site's number counts its element's sites in the structure's order.", "Spin–orbit coupling is left out, which can move the gradients at and beside In. In our tests it moved some heavy elements' by next to nothing, and Bi's in Bi₂Se₃ by over half."], "values": {"sites": {"Mg1": {"Vzz_1e21_V_per_m2": 0.75, "asymmetry": 0.46, "isotope": "25Mg", "quadrupole_coupling_size_MHz": 3.61, "highest_NQR_line_MHz": 1.04}, "Mg2": {"Vzz_1e21_V_per_m2": 0.57, "asymmetry": 0.06, "isotope": "25Mg", "quadrupole_coupling_size_MHz": 2.74, "highest_NQR_line_MHz": 0.821}, "Rh1": {"Vzz_1e21_V_per_m2": 7.7, "asymmetry": 0.39}, "Rh2": {"Vzz_1e21_V_per_m2": 1.31, "asymmetry": 0.24}, "Rh3": {"Vzz_1e21_V_per_m2": 1.37, "asymmetry": 0.16}, "In": {"Vzz_1e21_V_per_m2": 9.7, "asymmetry": 0.58, "Vzz_axis": "along b", "isotope": "115In", "quadrupole_coupling_size_MHz": 181, "highest_NQR_line_MHz": 29.4}}}, "structure": {"cell": {"a": 4.408, "b": 6.466, "c": 13.079}, "sites": [["Mg", "4g", 0, 0.2184, 0], ["Mg", "8l", 0, 0.2674, 0.3239], ["Rh", "2b", 0, 0.5, 0.5], ["Rh", "4i", 0, 0, 0.1699], ["Rh", "4j", 0.5, 0, 0.3491], ["In", "2c", 0.5, 0.5, 0]], "relaxed_in": "r²SCAN", "starting_structure": "a calculated one from the Alexandria database"}, "ground_state": {"method": "r²SCAN", "program": "dft", "energy_above_hull_meV_per_atom": 6, "magnetic_order": "none"}, "notes_on_the_results": {"notes": ["By Löwdin's projections, In's p orbital along the axis of Vzz holds 0.95 electrons, and the two across it 1.04 each on average. These counts move charge from anions to cations, so they compare only between sites with like neighbours, and to about 0.03 electron. In our tests an imbalance of under 0.2 electron followed the gradient poorly.", "At Mg1, Mg2, Rh1, Rh2 and Rh3, a coarser mesh of k-points may change the gradient by up to a quarter, or by 0.04 × 10²¹ V/m² where it is small."]}, "run_times": {"this_property": ["r²SCAN single point with electric field gradients (12 atoms, 1,024 k-points): 16 s on 16 vCPUs (AMD EPYC).", "r²SCAN single point with electric field gradients (12 atoms, 480 k-points): 28 s on 4 vCPUs (AMD EPYC).", "r²SCAN single point (12 atoms, 480 k-points): 41 s on 4 vCPUs (AMD EPYC).", "Together these used 8.9 vCPU-minutes."]}}